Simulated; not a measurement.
{"formula": "C13H9Fe2NO6S", "space_group": "P-1", "property": "electric field gradients and quadrupole couplings", "method": {"name": "r²SCAN+rVV10", "program": "dft", "known_error": "In our tests on 74 crystals, 83 quadrupole couplings of various elements lay typically 10% from the measured ones, and within 25% four times in five, though small ones can be far off."}, "notes": ["The gradients are for atoms at rest. Vzz is the tensor's principal value of largest size. A coupling is the size of eQVzz/h, for the isotope's tabulated quadrupole moment Q (Stone, IAEA, INDC(NDS)-0833, 2021). A site's number counts its element's sites in the structure's order.", "Our tests had no ²H, and no ¹⁴N in a molecule. Where water or a CH₃, NH₃ or NH₄ group turns, a measured coupling is an average, and can be far smaller.", "The remaining notes are on the crystal's structure and ground state.", "In a crystal of molecules, the gap in r²SCAN+rVV10 was typically 35 to 45% narrower than by G₀W₀ in our tests."], "caution": "Some of these results are doubtful; see the notes after them.", "values": {"sites": {"N": {"Vzz_1e21_V_per_m2": -5.37, "asymmetry": 0.07, "Vzz_axis": "at 57° to its shortest bond (to C)", "isotope": "14N", "quadrupole_coupling_size_MHz": 2.65, "highest_NQR_line_MHz": 2.04}, "H1": {"Vzz_1e21_V_per_m2": 2.88, "asymmetry": 0.09, "isotope": "2H", "quadrupole_coupling_size_MHz": 0.199, "highest_NQR_line_MHz": 0.154}, "H2": {"Vzz_1e21_V_per_m2": 2.62, "asymmetry": 0.06, "isotope": "2H", "quadrupole_coupling_size_MHz": 0.181, "highest_NQR_line_MHz": 0.139}, "H3": {"Vzz_1e21_V_per_m2": 2.76, "asymmetry": 0.04, "isotope": "2H", "quadrupole_coupling_size_MHz": 0.191, "highest_NQR_line_MHz": 0.145}, "H4": {"Vzz_1e21_V_per_m2": 2.83, "asymmetry": 0.07, "isotope": "2H", "quadrupole_coupling_size_MHz": 0.195, "highest_NQR_line_MHz": 0.15}, "H5": {"Vzz_1e21_V_per_m2": 2.88, "asymmetry": 0.06, "isotope": "2H", "quadrupole_coupling_size_MHz": 0.199, "highest_NQR_line_MHz": 0.152}, "H6": {"Vzz_1e21_V_per_m2": 2.83, "asymmetry": 0.04, "isotope": "2H", "quadrupole_coupling_size_MHz": 0.196, "highest_NQR_line_MHz": 0.149}, "H7": {"Vzz_1e21_V_per_m2": 2.77, "asymmetry": 0.03, "isotope": "2H", "quadrupole_coupling_size_MHz": 0.191, "highest_NQR_line_MHz": 0.145}, "H8": {"Vzz_1e21_V_per_m2": 2.8, "asymmetry": 0.03, "isotope": "2H", "quadrupole_coupling_size_MHz": 0.193, "highest_NQR_line_MHz": 0.146}, "H9": {"Vzz_1e21_V_per_m2": 2.75, "asymmetry": 0.02, "isotope": "2H", "quadrupole_coupling_size_MHz": 0.19, "highest_NQR_line_MHz": 0.144}, "Fe1": {"Vzz_1e21_V_per_m2": -1.94, "asymmetry": 0.92}, "Fe2": {"Vzz_1e21_V_per_m2": 8.52, "asymmetry": 0.88}, "C1": {"Vzz_1e21_V_per_m2": 2.47, "asymmetry": 0.91}, "C2": {"Vzz_1e21_V_per_m2": -2.79, "asymmetry": 0.93}, "C3": {"Vzz_1e21_V_per_m2": 2.23, "asymmetry": 0.35}, "C4": {"Vzz_1e21_V_per_m2": -6.43, "asymmetry": 0.02}, "C5": {"Vzz_1e21_V_per_m2": 2.72, "asymmetry": 0.18}, "C6": {"Vzz_1e21_V_per_m2": 2.99, "asymmetry": 0.03}, "C7": {"Vzz_1e21_V_per_m2": 3.95, "asymmetry": 0.01}, "C8": {"Vzz_1e21_V_per_m2": -6.39, "asymmetry": 0.03}, "C9": {"Vzz_1e21_V_per_m2": -6.64, "asymmetry": 0.2}, "C10": {"Vzz_1e21_V_per_m2": -6.8, "asymmetry": 0.06}, "C11": {"Vzz_1e21_V_per_m2": 6.16, "asymmetry": 0.49}, "C12": {"Vzz_1e21_V_per_m2": -6.49, "asymmetry": 0.08}, "C13": {"Vzz_1e21_V_per_m2": -0.7, "asymmetry": 0.88}, "O1": {"Vzz_1e21_V_per_m2": 0.54, "asymmetry": 0.96, "isotope": "17O", "quadrupole_coupling_size_MHz": 0.334, "highest_NQR_line_MHz": 0.089}, "O2": {"Vzz_1e21_V_per_m2": 2.15, "asymmetry": 0.26, "isotope": "17O", "quadrupole_coupling_size_MHz": 1.33, "highest_NQR_line_MHz": 0.393}, "O3": {"Vzz_1e21_V_per_m2": -1.41, "asymmetry": 0.87, "isotope": "17O", "quadrupole_coupling_size_MHz": 0.871, "highest_NQR_line_MHz": 0.235}, "O4": {"Vzz_1e21_V_per_m2": 0.95, "asymmetry": 0.2, "isotope": "17O", "quadrupole_coupling_size_MHz": 0.587, "highest_NQR_line_MHz": 0.175}, "O5": {"Vzz_1e21_V_per_m2": 0.86, "asymmetry": 0.47, "isotope": "17O", "quadrupole_coupling_size_MHz": 0.532, "highest_NQR_line_MHz": 0.154}, "O6": {"Vzz_1e21_V_per_m2": -7.47, "asymmetry": 0.57, "isotope": "17O", "quadrupole_coupling_size_MHz": 4.62, "highest_NQR_line_MHz": 1.31}, "S": {"Vzz_1e21_V_per_m2": 14.8, "asymmetry": 0.75, "isotope": "33S", "quadrupole_coupling_size_MHz": 24.8, "highest_NQR_line_MHz": 13.5}}}, "structure": {"cell": {"a": 7.774, "b": 8.133, "c": 12.375, "alpha": 97.61, "beta": 94.07, "gamma": 108.63}, "sites": [["N", "2i", 0.0637, 0.2098, 0.3], ["H", "2i", 0.0367, 0.3907, 0.425], ["H", "2i", 0.0346, 0.0637, 0.9167], ["H", "2i", 0.1417, 0.8898, 0.155], ["H", "2i", 0.1561, 0.2261, 0.7441], ["H", "2i", 0.1902, 0.8266, 0.4897], ["H", "2i", 0.2892, 0.1446, 0.5744], ["H", "2i", 0.3029, 0.6751, 0.0507], ["H", "2i", 0.4089, 0.7985, 0.1799], ["H", "2i", 0.4534, 0.2391, 0.9248], ["Fe", "2i", 0.2384, 0.3998, 0.2293], ["Fe", "2i", 0.5056, 0.2826, 0.2193], ["C", "2i", 0.0089, 0.0392, 0.2532], ["C", "2i", 0.0093, 0.7474, 0.6094], ["C", "2i", 0.08, 0.9919, 0.1489], ["C", "2i", 0.0722, 0.4831, 0.1818], ["C", "2i", 0.117, 0.0911, 0.703], ["C", "2i", 0.1358, 0.8693, 0.5622], ["C", "2i", 0.1907, 0.0456, 0.6096], ["C", "2i", 0.3361, 0.5514, 0.3491], ["C", "2i", 0.3389, 0.5664, 0.6741], ["C", "2i", 0.3545, 0.817, 0.8532], ["C", "2i", 0.4172, 0.5384, 0.1527], ["C", "2i", 0.433, 0.1291, 0.3066], ["C", "2i", 0.4219, 0.7043, 0.1118], ["O", "2i", 0.0296, 0.4524, 0.8505], ["O", "2i", 0.2332, 0.4651, 0.6077], ["O", "2i", 0.2612, 0.8803, 0.8981], ["O", "2i", 0.3832, 0.0274, 0.3639], ["O", "2i", 0.4041, 0.6551, 0.4264], ["O", "2i", 0.453, 0.5176, 0.8661], ["S", "2i", 0.2414, 0.1793, 0.1052]], "relaxed_in": "r²SCAN+rVV10", "starting_structure": "a measured one from the Crystallography Open Database"}, "ground_state": {"method": "r²SCAN+rVV10", "program": "dft", "energy_above_hull_meV_per_atom": 296, "magnetic_order": "none"}, "notes_on_the_results": {"notes": ["By Löwdin's projections, N's p orbital along the axis of Vzz holds 1.50 electrons, and the two across it 1.21 each on average. These counts move charge from anions to cations, so they compare only between sites with like neighbours, and to about 0.03 electron. In our tests such counts followed large changes of a gradient, but not always those of about 10%.", "Where the asymmetry is near 1, Vzz's sign and axis say little.", "The remaining notes are on the crystal's structure and ground state.", "Its volume ends 8% smaller than in the measured structure from which it began. The calculation leaves out thermal and zero-point expansion."]}, "run_times": {"this_property": ["r²SCAN+rVV10 single point with electric field gradients (64 atoms, 64 k-points): 55 s on 16 vCPUs (Intel Xeon).", "r²SCAN+rVV10 single point (64 atoms, 64 k-points): 63 s on 16 vCPUs (AMD EPYC).", "Together these used 31 vCPU-minutes."]}}